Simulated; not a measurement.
{"step": "CH3CHCHCH* → CH3CCHCH* + H*", "face": "PtSi(011)", "about": "Part of a network of reactions for the thermal atomic layer deposition of PtSi on itself. The slab was cut from the crystal at rev-vdW-DF2's lattice (a = 5.657, b = 3.626, c = 5.967 Å), and is 8.2 Å thick, with its lowest 50% of atoms held and Si outermost. In rev-vdW-DF2 it had the lowest surface energy of 37 endings of 9 low-index faces that aren't polar, each in its smallest cell, at chemical potentials midway between those of the film's equilibria with its two neighbouring solids. In rev-vdW-DF2's tests of this slab with Cl, CO and an adatom, a finer k-mesh than the energies' moved an energy of adsorption by up to 0.02 eV (1.4%), and more held layers by 0.11 eV (9.7%), where the percentages are of those energies' mean size.", "method": "Plane-wave PAW DFT in our DFT code. rev-vdW-DF2 made the structures and vibrations, from starts that learned potentials proposed, and r²SCAN+rVV10, optB88-vdW and RPBE are single points on those structures. optB88-vdW is close kin to rev-vdW-DF2, so their agreement shows little, and RPBE has no dispersion, so it binds large fragments too weakly. A star marks what is adsorbed. Each fragment is alone in its cell on a clean face, where a film that grows is crowded and rough. Energies are electronic, with no zero-point energy unless they say so. The slab is Pt48Si48, with its lowest 48 atoms held, in a cell of 1.58 nm² by 25 Å, with a dipole correction. Its k-mesh is 2×2 shifted for structures and 2×2 shifted for energies, which are extrapolated from a Gaussian smearing of 0.2 eV. Each energy had a search for lower electronic states. rev-vdW-DF2's also tested for a magnet, and the other methods have spin only where it found one. Wavenumbers are with the slab held still, so by the reduced mass the stretch of a bond to one of its atoms is too low, by up to about half where that atom is much the lighter. Reactants and products are each at their lowest found, and apart, from runs that aren't among those timed here. Atoms count as bonded within 1.22 times the sum of their covalent radii plus 0.1 Å, and hollows of different stacking aren't told apart.", "search": "The learned potential PET-MAD began 18 scans and 40 guesses with the bonds half made, and refined the lowest, which it also tried at 24 other places. Another learned potential climbed from 32 copies of the lowest tops. DFT tried 4 of the lowest paths, and a lower one may exist. Moves between sites and conformers are taken to be faster than the step. One calculator jumped between all these structures, which is the likely cause of any warning on its trajectory's energy.", "known_errors": ["Against 15 barriers of small molecules on Ru, Rh, Ir and NiAl, derived from measurements (three are those of functionals that match molecular beams, one of them RPBE), the mean absolute error was 0.41 eV (46% of the mean size) in rev-vdW-DF2, 0.50 (55%) in r²SCAN+rVV10, 0.35 (39%) in optB88-vdW and 0.16 (18%) in RPBE. On average rev-vdW-DF2 put the 7 from the gas 0.56 eV (77%) too low, the 5 splittings on the surface 0.29 eV (31%) too low and the 3 recombinations 0.28 eV (22%) too high. In rev-vdW-DF2, 29 differences between them of over 0.2 eV (0.87 on average) were 58% off, and 86% had the right sign. So rev-vdW-DF2 missed our pass mark (0.2 eV and 25%, with differences under 50% off and 85% right in sign). RPBE met it. Trends between faces are barely tested. No measured case had a halogen, a precursor or a large ligand, or was on Mo or a silicide.", "A random 162 steps were searched again on PET-MAD alone, about three times as hard and from another seed. In rev-vdW-DF2 its top was over 0.1 eV lower (about 14% of a typical barrier) in 24, and that much higher in 11. Only 10 of the lower ones were converged saddles that lead to the products, and those were at most 0.5 eV lower.", "As a test of the program alone, VASP made r²SCAN+rVV10 single points on the same structures for 1099 steps of smaller fragments without spin. Its barriers differed from our DFT code's by a mean 0.004 eV (0.6% of their mean size), and by at most 0.03."], "outcome": "The top is a saddle that was converged on DFT's forces, with a negative curvature along its mode. DFT relaxations from its two sides gave the structures before and after it. Those could stop at 0.05 eV/Å, so either may be a shelf and no true minimum.", "top_above_the_reactants_eV": {"rev-vdW-DF2": 1.31, "r²SCAN+rVV10": 1.39, "optB88-vdW": 1.38, "RPBE": 1.55, "range": "0.24 eV, 17% of their mean size (0.08 eV without RPBE)"}, "reaction_energy_eV": {"rev-vdW-DF2": 0.12, "r²SCAN+rVV10": 0.04, "optB88-vdW": 0.16, "RPBE": 0.19, "range": "0.15 eV, 118% of their mean size (0.12 eV without RPBE)", "signs": "agree"}, "rates": {"about": "By transition-state theory, at kT/h over the highest in free energy of the top and the two sides, with no tunnelling, diffusion or count of equivalent paths. Where two fragments meet, a constant is per site, and is to be multiplied by both coverages. The adsorbate's atoms vibrate harmonically on a rigid slab, with imaginary modes and those under 50 cm⁻¹ raised to that, which understates the entropy of what is loosely bound.", "°C": [200, 300, 400], "forward": {"rev-vdW-DF2_zero_point_change_to_the_top_eV": -0.15, "rev-vdW-DF2_prefactor_over_the_top_at_300_°C_per_s": "3.4e+12", "log10_rate_constant_per_s": {"rev-vdW-DF2": [0.1, 2.3, 3.9], "r²SCAN+rVV10": [-0.8, 1.6, 3.3], "optB88-vdW": [-0.6, 1.7, 3.4], "RPBE": [-2.5, 0.2, 2.1], "range": [2.6, 2.1, 1.8], "range_without_RPBE": [0.9, 0.7, 0.6]}}, "backward": {"rev-vdW-DF2_zero_point_change_to_the_top_eV": -0.04, "rev-vdW-DF2_prefactor_over_the_top_at_300_°C_per_s": "5.3e+12", "log10_rate_constant_per_s": {"rev-vdW-DF2": [0.4, 2.6, 4.1], "r²SCAN+rVV10": [-1.3, 1.2, 3.0], "optB88-vdW": [0.1, 2.4, 3.9], "RPBE": [-1.4, 1.1, 2.9], "range": [1.8, 1.5, 1.2], "range_without_RPBE": [1.7, 1.4, 1.1]}}}, "in_rev-vdW-DF2": {"apart": {"CH3CHCHCH*": "C to 1 Si (×2)", "CH3CCHCH*": "C to 1 Pt and 1 Si; C to 1 Si", "H*": "H to 1 Si"}, "along_the_path": {"before": {"eV_against_the_top_on_the_structures_mesh": -1.3, "parting_C5–H6_Å": 1.11, "bonded": "C to 1 Si (×2)"}, "top": {"eV_against_the_top_on_the_structures_mesh": 0.0, "parting_C5–H6_Å": 1.82, "bonded": "C to 1 Si; C to 1 Pt and 1 Si; H to 1 Pt"}, "after": {"eV_against_the_top_on_the_structures_mesh": -0.12, "parting_C5–H6_Å": 2.4, "bonded": "C to 1 Si; C to 1 Pt and 1 Si; H to 1 Pt"}}, "at_the_top": {"bonds_to_the_slab_Å": {"C1–Si(s)": [1.86], "C5–Si(s)": [1.9], "C5–Pt(s)": [2.44], "H6–Pt(s)": [1.64]}, "own_bonds_Å": {"C1–C3": 1.36, "C3–C5": 1.47, "C5–C7": 1.52}, "bader_charge_e": -1.23, "bader_charges_e": {"C1": -0.72, "C3": -0.02, "C5": -0.68, "C7": 0.03}, "work_function_eV": {"clean": 5.07, "with_it": 4.58}, "d_band_centre_of_the_bonded_atoms_when_clean_eV": -3.52, "largest_move_of_a_slab_atom_Å": 0.18, "wavenumbers_cm-1": "599i 106 147 172 209 262 318 356 512 525 553 657 716 882 922 990 1069 1104 1168 1297 1356 1418 1431 1502 1938 2918 2981 2991 3008 3067", "structure_Å": "C1 0.00 0.00 1.72; H2 0.32 -0.78 2.41; C3 -0.06 1.28 2.16; H4 0.17 1.50 3.21; C5 -0.38 2.49 1.38; H6 -1.96 1.90 0.70; C7 -1.04 3.62 2.14; H8 -1.94 3.29 2.68; H9 -0.32 4.01 2.88; H10 -1.31 4.46 1.48; Si(s) -0.39 -0.36 -0.06; Pt(s) -1.28 1.81 -0.79; Si(s) 0.81 2.96 -0.02"}}, "run_times": ["a search for a fragment's poses with the learned potential PET-MAD (106 atoms): 789 s on 16 vCPUs (Intel Xeon).", "a search for a step's saddles with the learned potential PET-MAD (106 atoms): 1,593 s on 16 vCPUs (Intel Xeon).", "rev-vdW-DF2 search for a saddle and its ends in our DFT code, with the learned potential PET-MAD choosing the steps, 2 runs (106 atoms): 1,950 to 2,967 s each on 16 vCPUs (Intel Xeon).", "rev-vdW-DF2 relaxation of a slab in our DFT code (96 atoms): 43 s on 16 vCPUs (AMD EPYC).", "rev-vdW-DF2 single point on a slab in our DFT code, with a search for lower electronic states, 3 runs (96 to 106 atoms): 25 to 382 s each on 16 vCPUs (AMD EPYC, Intel Xeon).", "r²SCAN+rVV10 single point on a slab in our DFT code, with a search for lower electronic states, 2 runs (96 to 106 atoms): 137 to 161 s each on 16 vCPUs (AMD EPYC).", "optB88-vdW single point on a slab in our DFT code, with a search for lower electronic states, 2 runs (96 to 106 atoms): 42 to 61 s each on 16 vCPUs (AMD EPYC).", "RPBE single point on a slab in our DFT code, with a search for lower electronic states, 2 runs (96 to 106 atoms): 25 to 38 s each on 16 vCPUs (AMD EPYC).", "searches for saddles and their ends with a learned potential, and not DFT (106 atoms): 18 s on one shared H100.", "rev-vdW-DF2 force constants of an adsorbate by finite differences in our DFT code, 2 runs (106 atoms): 908 to 1,355 s each on 16 vCPUs (AMD EPYC, Intel Xeon)."]}